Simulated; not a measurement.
{"formula": "Li3Y(BO3)2", "space_group": "P2_1/c", "property": "lattice thermal conductivity", "of": {"temperature_K": 300}, "method": {"name": "the phonons' Boltzmann equation with three-phonon, four-phonon and isotope scattering, and wave-like tunnelling between branches, on forces from r²SCAN", "program": "The DFT code, phono3py 4.13 and FourPhonon 1.3, with our own scripts for the force constants", "known_error": "In our test of r²SCAN near 300 K on 44 crystals that are bonded in three dimensions, it lay typically 13% above single crystals' measured values and 50% above polycrystals', and one in ten was off by a factor of 2."}, "notes": ["The crystal is taken as perfectly ordered, and any mixing of its elements on one kind of site, as in a solid solution, would usually lower the conductivity, and greatly if their masses differ widely.", "The conductivity is a mean over directions, for the perfect lattice as it is at 0 K, whether or not that survives to this temperature.", "The force constants were fitted to the forces in 70 randomly displaced supercells, with Born charges found by perturbation theory with r²SCAN.", "The strongest bonds set the cubic forces' share, which says little of a loosely held atom.", "The carriers' medians are weighted by the heat that each mode carries, and that of the free path needn't be the product of the other two. These medians follow whichever modes still carry the heat, so more scattering can raise them.", "Branches are counted from the lowest at each wavevector.", "The phonons' mesh has 105 wavevectors, and a listed mode's share of the heat is that of all its equivalent wavevectors together. The modes nearest Γ also stand for the longer waves that the mesh misses, so their shares, and those of the lowest frequencies, depend on the mesh.", "Tunnelling between branches is in the conductivity, and is left out of the shares of the heat and of the medians.", "An element's sites are numbered in the order in which the structure lists them.", "Wavevectors q are in the reciprocal axes of the conventional cell.", "The remaining notes are on the crystal's structure and ground state.", "The gap in r²SCAN is typically 20 to 30% too narrow, by our tests."], "structure": {"cell": {"a": 8.618, "b": 6.38, "c": 9.989, "beta": 116.78}, "sites": [["Li", "4e", 0.1027, 0.2452, 0.4791], ["Li", "4e", 0.2065, 0.56, 0.1666], ["Li", "4e", 0.3356, 0.7209, 0.5403], ["Y", "4e", 0.3186, 0.0268, 0.3008], ["B", "4e", 0.0401, 0.6621, 0.8208], ["B", "4e", 0.4457, 0.1708, 0.1075], ["O", "4e", 0.0927, 0.7084, 0.7119], ["O", "4e", 0.121, 0.2107, 0.6921], ["O", "4e", 0.1629, 0.5573, 0.9467], ["O", "4e", 0.2941, 0.0612, 0.0604], ["O", "4e", 0.4431, 0.6781, 0.2405], ["O", "4e", 0.4889, 0.2123, 0.5142]], "relaxed_in": "r²SCAN", "starting_structure": "a calculated one from the Materials Cloud three-dimensional crystals database, as copied in the data set Massive Atomic Diversity"}, "values": {"conductivity_W_per_m_K": 3.3, "conductivity_by_axis_W_per_m_K": {"a": 3.8, "b": 3.0, "c": 3.1}, "isotopically_pure_conductivity_W_per_m_K": 3.3, "conductivity_in_100_nm_grains_W_per_m_K": 2.6, "conductivity_by_axis_within_one_100_nm_grain_W_per_m_K": {"a": 3.0, "b": 2.3, "c": 2.5}, "frequency_below_which_heat_is_carried_in_100_nm_grains_cm-1": {"50%": 74, "90%": 190}, "percent_of_heat_by_the_lowest_three_branches_in_100_nm_grains": 69, "lattice_thermal_diffusivity_mm2_per_s": 1.3, "isochoric_heat_capacity_MJ_per_m3_K": 2.59, "heat_carriers": {"median_free_path_nm": 25, "median_speed_km_per_s": 3.4, "median_lifetime_ps": 6.4, "percent_of_heat_capacity_that_carries_half_the_heat": 0.58}, "frequency_below_which_heat_is_carried_cm-1": {"50%": 65, "90%": 167}, "percent_of_heat_by_frequency_cm-1": {"0 to 50": 32, "50 to 75": 28, "75 to 100": 18, "100 to 125": 7, "125 to 150": 4, "150 to 175": 3, "175 to 200": 3, "200 to 225": 1, "225 to 250": 1, "over 250": 4}, "percent_of_heat_by_branch": {"1": 31, "2": 27, "3": 18, "4": 3, "5": 2, "6": 1, "7 to 144": 18}, "modes_that_carry_the_most_heat": [{"branch": 1, "at": "q = (1/5, 1/7, 0)", "equivalent_wavevectors": 4, "frequency_cm-1": 37, "speed_km_per_s": 3.2, "lifetime_ps": 28, "percent_of_heat": 4.8}, {"branch": 3, "at": "q = (0, 1/7, 0)", "equivalent_wavevectors": 2, "frequency_cm-1": 46, "speed_km_per_s": 5.9, "lifetime_ps": 17, "percent_of_heat": 4.7}, {"branch": 2, "at": "q = (1/5, 1/7, 0)", "equivalent_wavevectors": 4, "frequency_cm-1": 46, "speed_km_per_s": 4.0, "lifetime_ps": 14, "percent_of_heat": 3.6}, {"branch": 2, "at": "q = (1/5, 0, 0)", "equivalent_wavevectors": 2, "frequency_cm-1": 37, "speed_km_per_s": 4.1, "lifetime_ps": 21, "percent_of_heat": 3.5}, {"branch": 3, "at": "q = (1/5, 0, 0)", "equivalent_wavevectors": 2, "frequency_cm-1": 60, "speed_km_per_s": 6.6, "lifetime_ps": 7.6, "percent_of_heat": 3.3}, {"branch": 3, "at": "q = (1/5, 1/7, 0)", "equivalent_wavevectors": 4, "frequency_cm-1": 77, "speed_km_per_s": 6.0, "lifetime_ps": 4.6, "percent_of_heat": 2.7}, {"branch": 1, "at": "q = (0, 1/7, 0)", "equivalent_wavevectors": 2, "frequency_cm-1": 28, "speed_km_per_s": 3.7, "lifetime_ps": 23, "percent_of_heat": 2.5}, {"branch": 2, "at": "q = (0, 1/7, 0)", "equivalent_wavevectors": 2, "frequency_cm-1": 28, "speed_km_per_s": 3.8, "lifetime_ps": 21, "percent_of_heat": 2.4}], "heat_capacity_weighted_anharmonic_linewidth_percent_of_frequency": 2.2, "cubic_forces_at_classical_thermal_displacements_percent_of_harmonic": 14, "four_phonon_percent_of_heat_carrying_phonons_scattering": 8, "tunnelling_percent_of_conductivity": 17}, "ground_state": {"method": "r²SCAN", "program": "dft", "energy_above_hull_meV_per_atom": 0, "magnetic_order": "none"}, "notes_on_the_results": {"notes": ["The conductivity would be 8% higher without four-phonon scattering, and unchanged in the relaxation-time approximation.", "Our own correction for the longest sound waves, which phono3py's mesh samples poorly, gives 16% of the conductivity.", "The grains' walls are taken to scatter every phonon. The conductivity in grains includes 0.56 W/(m K) of tunnelling, which was calculated again with the walls' scattering added to the modes' widths. The values by axis within one grain include tunnelling.", "Tunnelling isn't calculated again for the mean values without four-phonon scattering and with one isotope of each element, but is held at 0.56 W/(m K).", "By the fitted force constants, the lowest optical mode at Γ is 89 cm⁻¹, with 50% of its kinetic energy on Y and 37% on O (13% on O2); and the lowest mode of the waves that double the cell, at q = (0, 0, 1/2), is 68 cm⁻¹, moving the atoms mostly along b, with 42% of its kinetic energy on Y and 41% on O. A mode can be low because its atoms are heavy, so these shares needn't show which atom is held most loosely.", "A separate calculation of its harmonic spectrum, by frozen waves, found no imaginary mode at its own wavevectors."]}, "run_times": {"this_property": ["Drawing of randomly displaced supercells: 10 s on 4 vCPUs (AMD EPYC).", "r²SCAN single point, 74 runs: from 8 s (240 atoms, 1 k-point) to 60 s (240 atoms, 4 k-points) on 16 vCPUs, summing to 31 min.", "r²SCAN DFPT permittivity and Born charges with their ground state (48 atoms, 24 k-points, further k-points of its own for the field's response): 32 s on 16 vCPUs (Intel Xeon).", "phono3py and FourPhonon, phonon Boltzmann transport with three-phonon scattering and randomly sampled four-phonon processes, after a fit of force constants to given forces (48 atoms, 105 three-phonon q-points): 16 min on 16 vCPUs (AMD EPYC).", "Together these used 13 vCPU-hours."]}}